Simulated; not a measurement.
{"formula": "ScHf5Zr2", "space_group": "Fmm2", "property": "electric field gradients and quadrupole couplings", "method": {"name": "r²SCAN", "program": "dft", "known_error": "In our tests on 74 crystals, 83 quadrupole couplings of various elements lay typically 10% from the measured ones, and within 25% four times in five, though small ones can be far off."}, "notes": ["The gradients are for atoms at rest. Vzz is the tensor's principal value of largest size. A coupling is the size of eQVzz/h, for the isotope's tabulated quadrupole moment Q (Stone, IAEA, INDC(NDS)-0833, 2021). A site's number counts its element's sites in the structure's order.", "Spin–orbit coupling is left out, which can move the gradients at and beside Hf. In our tests it moved some heavy elements' by next to nothing, and Bi's in Bi₂Se₃ by over half."], "caution": "Some of these results are doubtful; see the notes after them.", "values": {"sites": {"Sc": {"Vzz_1e21_V_per_m2": 2.25, "asymmetry": 0.02, "Vzz_axis": "along b", "isotope": "45Sc", "quadrupole_coupling_size_MHz": 11.9, "highest_NQR_line_MHz": 2.56}, "Hf1": {"Vzz_1e21_V_per_m2": 9.46, "asymmetry": 0.97, "isotope": "177Hf", "quadrupole_coupling_size_MHz": 771, "highest_NQR_line_MHz": 148}, "Hf2": {"Vzz_1e21_V_per_m2": 13.0, "asymmetry": 0.0, "isotope": "177Hf", "quadrupole_coupling_size_MHz": 1063, "highest_NQR_line_MHz": 228}, "Hf3": {"Vzz_1e21_V_per_m2": -9.3, "asymmetry": 0.94, "isotope": "177Hf", "quadrupole_coupling_size_MHz": 758, "highest_NQR_line_MHz": 147}, "Zr": {"Vzz_1e21_V_per_m2": 5.51, "asymmetry": 0.02, "isotope": "91Zr", "quadrupole_coupling_size_MHz": 23.4, "highest_NQR_line_MHz": 7.03}}}, "structure": {"cell": {"a": 6.444, "b": 10.121, "c": 11.173}, "sites": [["Sc", "4a", 0, 0, 0], ["Hf", "4a", 0, 0, 0.4998], ["Hf", "8b", 0.25, 0.25, 0.0839], ["Hf", "8d", 0.2493, 0, 0.2488], ["Zr", "8c", 0, 0.25, 0.3317]], "relaxed_in": "r²SCAN", "starting_structure": "a calculated one from the Alexandria database"}, "ground_state": {"method": "r²SCAN", "program": "dft", "energy_above_hull_meV_per_atom": 18, "magnetic_order": "none"}, "notes_on_the_results": {"notes": ["At Hf1, Hf2, Hf3 and Zr, a coarser mesh of k-points may change the gradient by up to a quarter, or by 0.04 × 10²¹ V/m² where it is small.", "Where the asymmetry is near 1, Vzz's sign and axis say little."]}, "run_times": {"this_property": ["r²SCAN single point with electric field gradients, 2 runs (8 atoms): 74 s (1,215 k-points) and 1.7 min (2,400 k-points) on 16 vCPUs (Intel Xeon)."]}}